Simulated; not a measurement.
{"formula": "Bi2HgNpO8", "space_group": "Cmmm", "property": "Bader charges", "method": {"name": "r²SCAN, with Bader's analysis of the density", "program": "our DFT code", "known_error": "In our tests on over 100 crystals, our DFT code's and VASP's mean charges of an element differed by 0.01 e in the median, and by about 0.3 e at most, in perchlorates, where our DFT code's match a calculation with all the electrons."}, "notes": ["Sites are numbered by element in the order of the structure's list, and are given only where an element's atoms differ by 0.05 e or more.", "A Bader charge is not an oxidation state: in a salt it's usually smaller, and in an alloy it also counts how the atoms share the space.", "Our own script averages the atoms' charges, and gives any maximum of the density on a bond between two like atoms of a non-metal or metalloid to those atoms.", "Electrons between the atoms, as in an electride, count as an atom's unless the density has a maximum there.", "The values leave out spin–orbit coupling."], "values": {"mean_charges_e": {"Bi": 2.17, "Hg": 1.1, "Np": 2.93, "O": -1.05}, "charges_of_unlike_sites_e": {"O1": -1.07, "O2": -1.08, "O3": -1.01}, "mean_basin_volumes_Å3": {"Bi": 17.2, "Hg": 20.0, "Np": 13.3, "O": 14.5}}, "structure": {"cell": {"a": 6.906, "b": 7.209, "c": 7.365}, "sites": [["Bi", "4k", 0, 0, 0.2483], ["Hg", "2b", 0.5, 0, 0], ["Np", "2c", 0.5, 0, 0.5], ["O", "4g", 0.1993, 0, 0], ["O", "4h", 0.1979, 0, 0.5], ["O", "8n", 0, 0.3132, 0.3027]], "relaxed_in": "r²SCAN", "starting_structure": "a calculated one from the Alexandria database"}, "ground_state": {"method": "r²SCAN", "program": "our DFT code", "energy_above_hull_meV_per_atom": 114, "magnetic_order": "none"}, "run_times": {"this_property": ["Our DFT code, r²SCAN single point with Bader charges (12 atoms, 500 k-points): 11 s on 16 vCPUs (Intel Xeon)."]}}